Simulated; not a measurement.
{"formula": "Ga7Sn", "space_group": "Fm-3m", "property": "optical response and colour of a metal", "method": {"name": "r²SCAN", "program": "dft", "known_error": "In our tests on 21 metals, its reflectance near 633 nm missed the measured one by 4 percentage points in the median, but by 19 to 28 in copper, TiN and AuAl₂, and in an earlier test by 38 in VN."}, "notes": ["The spectrum is that of independent particles, without local fields or spin–orbit coupling. The free electrons' damping isn't calculated, but taken as 0.1 eV. The transitions between bands are smeared by 0.1 eV, and their lifetimes, which would smooth peaks and dips, are left out.", "A reflectance is a flat surface's at normal incidence, and the colour is that of its mirror reflection in daylight. They and ε are means over polarisations. The film is free-standing and has that mean ε, and the sunlight is AM1.5G. The sphere is far smaller than the wavelength, and a value for a range is a mean over photon energy.", "The lowest plasmon is taken as the first energy at which ε₁ rises through zero with an ε₂ under 2, or under 5 if that zero is sharp. The strongest peak of energy loss can lie far higher. Over 8 eV ε₁ often grazes zero, so the plasmon can be many eV wide, and another zero could have counted. Its energy hasn't been tested against measurement.", "The remaining notes are on the crystal's structure and ground state.", "r²SCAN puts grey tin, the reference for Sn, about 0.1 eV per atom too far below white tin, the metal (against the real difference in Mehl et al., arXiv:2010.07168). So a metal's formation energy can be about 0.1 eV too high for each Sn atom, as our fit to measured intermetallics also finds, with a wide scatter. That changes its energy above the hull only where elemental Sn is a competing phase."], "structure": {"cell": {"a": 8.52}, "sites": [["Ga", "4a", 0, 0, 0], ["Ga", "24d", 0, 0.25, 0.25], ["Sn", "4b", 0.5, 0.5, 0.5]], "relaxed_in": "r²SCAN", "starting_structure": "a calculated one from the Alexandria database"}, "values": {"unscreened_plasma_energy_of_free_electrons_eV": 11.19, "lowest_plasmon_eV": 13.53, "interband_onset_eV": null, "reflectance_percent": {"450 nm": 92, "550 nm": 92, "633 nm": 91, "650 nm": 91}, "permittivity_at_633_nm": {"ε1": -57, "ε2": 22}, "interband_ε2": {"0.5 eV": 122, "0.75 eV": 40, "1 eV": 25, "1.25 eV": 26, "1.5 eV": 45, "2 eV": 19, "3 eV": 5.3, "5 eV": 1.0}, "plasmonic_quality_−ε1/ε2_at_633_nm": 2.5, "colour_CIELAB": {"L*": 97, "a*": 0, "b*": 0, "C*": 0}, "sunlight_absorbed_by_an_opaque_piece_percent": 8, "daylight_through_a_10_nm_film_percent": 9, "absorption_of_a_small_sphere_in_water_um2_per_um3": {"400 to 700 nm": 2.3, "700 to 1350 nm": 0.79}, "mean_interband_ε2_from_800_to_2500_nm": 40}, "ground_state": {"method": "r²SCAN", "program": "dft", "energy_above_hull_meV_per_atom": 188, "magnetic_order": "none"}, "notes_on_the_results": {"notes": ["With the transitions between bands, the lowest plasmon lies at 13.53 eV, where the mean ε₁ rises through zero and ε₂, with the free electrons' part, is 0.04.", "Up to 8 eV, the mean ε₂ of the transitions between bands has a local peak of 48 at 1.6 eV. It is already over 1 at 0.3 eV, the lowest energy that is looked at, so no onset is given. A clear window, in which it stays under 1 just above the plasmon, is looked for only where the plasmon lies under 5 eV.", "Between 0.5 and 5 eV, a small sphere of it in water absorbs with its most prominent peak at 1.52 eV, where its cross-section for each volume is 1.4 μm² per μm³ and ε is −60 + 50i. By 5 eV that cross-section has risen further, to 23. The sphere's plasmon needs ε₁ near −3.5 and a small ε₂."]}, "run_times": {"this_property": ["r²SCAN single point with independent-particle optics (8 atoms, 7×7×7 k-mesh, 101 bands, k·p interpolation between the k-points): 66 s on 4 vCPUs (AMD EPYC)."]}}